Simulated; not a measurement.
{"formula": "CdGa4P4S", "space_group": "R3m", "property": "point defect", "of": {"defect": "S vacancy"}, "method": {"name": "r²SCAN supercell at one k-point, searched from several starting structures in PBEsol, corrected for its size, and set against HSE06's band edges", "program": "VASP 6.6.1, with our DFT code for the band edges and the permittivity, and pydefect 0.10.1 for the correction", "known_error": "Seven anion vacancies' levels were 0.6 eV from measured ones on average; formation energies were 0.5 eV off for Schottky and Frenkel pairs, nearly all in halides, and a like calculation of neutral oxygen vacancies was 0.8 eV off."}, "notes": ["Charges from +2 to −2 were calculated, in a supercell of 70 atoms whose images lie 10.3 Å apart. There, at one mean-value k-point, away from Γ, VASP relaxed 13 defect structures with PBEsol, and then, with r²SCAN, the best at each charge that the defect held. A relaxation stops, often at its first step in the second functional, once it is predicted to gain under 4 meV more in the first or 8 meV in the second, and that gain is counted. One that runs out of steps may have up to 50 meV left. The size correction (after Kumagai and Oba) uses a static permittivity of 11.1 to 11.2 by axis.", "The remaining notes are on the crystal's structure and ground state.", "The gap in r²SCAN is typically 20 to 30% too narrow, by our tests."], "caution": "Some of these results are doubtful; see the notes after them.", "structure": {"cell": {"a": 3.885, "c": 48.454}, "sites": [["Cd", "3a", 0, 0, 0], ["Ga", "3a", 0, 0, 0.1969], ["Ga", "3a", 0, 0, 0.4007], ["Ga", "3a", 0, 0, 0.5947], ["Ga", "3a", 0, 0, 0.7988], ["P", "3a", 0, 0, 0.0516], ["P", "3a", 0, 0, 0.2459], ["P", "3a", 0, 0, 0.4497], ["P", "3a", 0, 0, 0.8478], ["S", "3a", 0, 0, 0.6421]], "relaxed_in": "r²SCAN", "starting_structure": "a calculated one, made by putting other elements into a structure from the Materials Project or the Crystallography Open Database and relaxing it with the learned potential PET-OMat"}, "values": {"host_band_gap_eV": 2.36, "stable_charges": [2, 0, -1, -2], "further_charges_may_be_stable": true, "transition_levels": [{"charges": "+2/0", "above_valence_band_eV": 0.14, "below_conduction_band_eV": 2.22}, {"charges": "0/-1", "above_valence_band_eV": 1.46, "below_conduction_band_eV": 0.9}, {"charges": "-1/-2", "above_valence_band_eV": 1.91, "below_conduction_band_eV": 0.45}], "formation_energy_with_fermi_level_at_valence_band_top_eV": {"+2": 0.51, "0": 0.79, "-1": 2.25, "-2": 4.16}, "formation_energy_with_fermi_level_in_mid_gap_eV": 0.79, "growth_for_these_energies": {"favours_the_defect": "most", "chemical_potentials_from_elements_at_0_K_eV": {"S": -1.62}, "in_equilibrium_with": ["the phases into which the crystal would decompose, in its place", "elemental Cd", "solid CdS from the Materials Project"]}, "opposite_growth": {"chemical_potentials_from_elements_at_0_K_eV": {"S": -0.73}, "in_equilibrium_with": ["the phases into which the crystal would decompose, in its place", "elemental P", "solid CdS from the Materials Project", "solid GaP from the Materials Project", "solid CdGa₂S₄ from the Materials Project"], "adds_to_formation_energy_eV": 0.89}, "unpaired_electrons": {"+2": 0, "0": 0, "-1": 1, "-2": 0}, "capture_of_a_carrier": {"charge_before": -1, "captures": "hole", "zero_phonon_line_eV": 1.46, "relaxation_energy_eV": 0.16, "mean_phonon_energy_meV": 30, "huang_rhys_factor": 5.3, "classical_barrier_to_nonradiative_capture_eV": 2.68, "emission_peak_if_radiative_eV": 1.3, "emission_width_at_300_K_eV": 0.22}}, "ground_state": {"method": "r²SCAN", "program": "our DFT code", "energy_above_hull_meV_per_atom": 21, "magnetic_order": "none"}, "notes_on_the_results": {"notes": ["Aligned by the mean electrostatic potential, HSE06's valence-band top lies 0.25 eV below r²SCAN's, and its conduction-band bottom 0.20 eV above r²SCAN's, whose gap is 1.91 eV with the supercell's settings. Unless it is said below, a deep level stays put while those edges move, so its depth changes by that edge's shift.", "The level (+2/0) is where those two charges cross, but the charge +1 may be stable between them, since not every starting structure settled in the search for a distortion that traps its electron. The charge of 0 may not be stable at all, since the state at a charge of +1 may lie lower.", "At a charge of +2, its nearest Ga (at first 2.30 Å away) moves about 0.45 Å outwards, and its 3 nearest Cd (at first 2.54 Å away) move about 0.3 Å outwards. At a charge of 0, its nearest Ga (at first 2.30 Å away) moves about 0.1 Å inwards, and its 3 nearest Cd (at first 2.54 Å away) move about 0.5 Å inwards. At a charge of −1, with one unpaired electron and 38% of the atoms' spin on one Ga, its nearest Ga (at first 2.30 Å away) moves about 0.25 Å inwards, and its 3 nearest Cd (at first 2.54 Å away) move about 0.55 Å inwards. At a charge of −2, its nearest Ga (at first 2.30 Å away) moves about 0.35 Å inwards, and its 3 nearest Cd (at first 2.54 Å away) move by 0.4 to 0.9 Å inwards.", "These energies put the crystal 21 meV per atom above its competing phases of other formulas, which is within the functional's error, so it is taken as level with them, which narrows the chemical potentials' range or fixes them.", "At a charge of −1 the defect can capture a hole from the valence-band top, which frees 1.46 eV. The atoms then move, by 1.9 amu^½ Å in mass-weighted distance, and give 0.16 eV to phonons, so the emission peaks at 1.30 eV. Of that relaxation, 0.03 eV is the correction for the cell's size, mostly for the ions' polarisation beyond it. The motion and its forces are only those within the cell. By the forces that set off that motion, the phonons' mean energy is 30 meV, and so the Huang–Rhys factor is 5.3. That makes the band 0.16 eV wide at half its height in the cold, and 0.22 eV at 300 K. The two states' parabolas cross 2.7 eV up, which is the classical barrier to capture without light. Any error in HSE06's gap passes into these energies. Stiff modes rule the phonons' mean energy, so the Huang–Rhys factor is a lower bound. In our tests in GaN, this method's emission peaks were 0.15 to 0.9 eV too low.", "Not every starting structure settled in the search for a distortion that traps an electron at a charge of +2, so a lower state at a charge of +1 may have been missed.", "These further numbers aren't settled. At a charge of +1 the search for a trapped electron found one that is bound by 1.55 eV, but its level reached the gap's other edge, where this method can't follow it. The distortion that traps the electron costs 0.59 eV, so that its light would peak at 0.22 eV. With a calculated band mass of 0.2 free-electron masses, a hydrogen-like model would bind the electron at a charge of +1 by roughly 0.086 eV.", "With the Fermi level less than 0.28 eV below the conduction-band bottom its energy is below zero, so it would form until it had pushed the Fermi level back.", "The level (+2/0) lies inside r²SCAN's own valence band, and would leave the gap if it moved with that edge to HSE06's."]}, "run_times": {"this_property": ["Our DFT code, r²SCAN single point (10 atoms, 49 k-points): 6 s on 4 vCPUs (Intel Xeon Platinum 8375C).", "Our DFT code, HSE06 single point with band energies (10 atoms, 49 k-points, bands at 1 k-point): 39 s on 16 vCPUs (AMD EPYC).", "Our DFT code, r²SCAN single point with band energies (10 atoms, 121 k-points, bands at 4 k-points): 23 s on 4 vCPUs (Intel Xeon Platinum 8259CL).", "Our DFT code, r²SCAN DFPT Γ-point phonons, permittivity and Born charges with their ground state (10 atoms, 100 k-points, 675-point k-mesh for the density and further k-points of its own for the field's response): 76 s on 16 vCPUs (Intel Xeon).", "pydefect, finite-size charge corrections, 17 runs: 2 to 4 s each on 4 vCPUs (AMD EPYC), summing to 41 s.", "Its runs, timed or not, include those on the perfect crystal, and any on an element, but not those behind its hull of competing phases."]}}